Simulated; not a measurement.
{"formula": "BaMg2FeH8", "space_group": "P-3m1", "property": "dielectric response", "method": {"name": "r²SCAN perturbation theory, at 0 K", "program": "dft", "known_error": "In our tests against measurements, in r²SCAN, electronic permittivities under 5, in transition metals' compounds, were typically 10% off (4 crystals), and static ones under 20 were 4% off (85, mostly measured at room temperature)."}, "notes": ["The indices and the reflectance, at normal incidence, hold well below the gap and above the vibrations, and the polarisability is by Clausius and Mossotti's relation. A single permittivity is a mean over directions, and the single index and the reflectance follow from the mean electronic permittivity. The principal indices are listed lowest first, and the birefringence is their spread.", "Tensors have x along a and y in the plane of a and b, and a Born tensor is that of the atom at its site's listed position, with a row for each direction of the field. An element's sites are numbered in the structure's order.", "The listed frequencies are harmonic, at Γ and transverse, with each degenerate set given once. Stability away from Γ wasn't calculated.", "The remaining notes are on the crystal's structure and ground state.", "The gap in r²SCAN is typically 20 to 30% too narrow, by our tests."], "values": {"static_permittivity": 12.0, "electronic_permittivity": 4.2, "ionic_permittivity": 7.76, "refractive_index": 2.05, "principal_refractive_indices": [2.03, 2.058, 2.058], "birefringence": 0.028, "reflectance_below_the_gap": 0.118, "electronic_polarisability_Å3_per_formula_unit": 15.1, "static_permittivity_tensor": [[12.6, 0, 0], [0, 12.6, 0], [0, 0, 10.6]], "electronic_permittivity_tensor": [[4.24, 0, 0], [0, 4.24, 0], [0, 0, 4.12]], "born_charges_e": [{"site": "Ba", "mean": 2.46, "tensor": [[2.13, 0, 0], [0, 2.13, 0], [0, 0, 3.11]]}, {"site": "Mg", "mean": 1.94, "tensor": [[2.14, 0, 0], [0, 2.14, 0], [0, 0, 1.55]]}, {"site": "Fe", "mean": -2.52, "tensor": [[-2.65, 0, 0], [0, -2.65, 0], [0, 0, -2.28]]}, {"site": "H1", "mean": -1.03, "tensor": [[-1.0, 0, 0], [0, -1.0, 0], [0, 0, -1.09]]}, {"site": "H2", "mean": -0.29, "tensor": [[-0.43, 0.25, -0.34], [0.25, -0.15, 0.2], [-0.24, 0.14, -0.29]]}], "infrared_active_frequencies_cm-1": [103, 138, 223, 295, 707, 875, 888, 959, 1066, 1713, 1817], "permittivity_that_each_adds": [0.76, 1.46, 3.66, 0.38, 1.03, 0.0, 0.01, 0.0, 0.3, 0.12, 0.03], "other_optical_frequencies_cm-1": [162, 243, 255, 481, 738, 826, 990, 1032, 1150, 1827, 1867], "highest_polar_longitudinal_frequency_cm-1": 1837}, "structure": {"cell": {"a": 4.533, "c": 6.911}, "sites": [["Ba", "1a", 0, 0, 0], ["Mg", "2d", "1/3", "2/3", 0.389], ["Fe", "1b", 0, 0, 0.5], ["H", "2d", "1/3", "2/3", 0.1125], ["H", "6i", 0.1598, 0.8402, 0.6353]], "relaxed_in": "r²SCAN", "starting_structure": "a calculated one from the Materials Project"}, "ground_state": {"method": "r²SCAN", "program": "dft", "energy_above_hull_meV_per_atom": 0, "magnetic_order": "none"}, "notes_on_the_results": {"notes": ["Of the 7.76 that the ions add to the mean permittivity, 3.66 comes from the vibration at 223 cm⁻¹ (kinetic energy 57% Mg and 41% Fe), 1.46 from that at 138 cm⁻¹ (43% Ba, 43% Fe and 11% Mg) and 1.03 from that at 707 cm⁻¹ (99% H). The lowest vibration that adds 0.1 or more is at 103 cm⁻¹ (45% Ba, 30% Fe and 23% Mg), and adds 0.76. The polar vibrations' mean frequency, weighted by what each adds and taken over inverse squares, is 184 cm⁻¹.", "The lowest optical vibration's kinetic energy is 45% Ba, 30% Fe and 23% Mg, and the highest one's 100% H.", "The structure's symmetry forbids piezoelectricity."]}, "run_times": {"this_property": ["r²SCAN DFPT Γ-point phonons, permittivity and Born charges with their ground state (12 atoms, 144 k-points, further k-points of its own for the field's response): 18 s on 16 vCPUs (AMD EPYC)."]}}